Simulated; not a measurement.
{"formula": "TlPbMnCl6", "space_group": "P1", "property": "Bader charges", "method": {"name": "r²SCAN+U+rVV10 (U = 1.7 eV on Mn), with Bader's analysis of the density", "program": "our DFT code", "known_error": "In our tests on over 100 crystals, our DFT code's and VASP's mean charges of an element differed by 0.01 e in the median, and by about 0.3 e at most, in perchlorates, where our DFT code's match a calculation with all the electrons."}, "notes": ["Sites are numbered by element in the order of the structure's list, and are given only where an element's atoms differ by 0.05 e or more.", "A Bader charge is not an oxidation state: in a salt it's usually smaller, and in an alloy it also counts how the atoms share the space.", "Our own script averages the atoms' charges, and gives any maximum of the density on a bond between two like atoms of a non-metal or metalloid to those atoms.", "The values leave out spin–orbit coupling.", "The remaining notes are on the crystal's structure and ground state.", "In our tests on five chlorides and bromides, the gap in r²SCAN with a U was up to 1.5 eV too narrow.", "r²SCAN+U+rVV10 can choose the wrong magnetic order, or give one to a crystal that really has none.", "With a U, an order of the d orbitals can distort a crystal far more than it really does."], "values": {"mean_charges_e": {"Tl": 0.79, "Pb": 1.35, "Mn": 1.6, "Cl": -0.62}, "charges_of_unlike_sites_e": {"Cl1": -0.67, "Cl2": -0.59, "Cl3": -0.59, "Cl4": -0.59, "Cl5": -0.6, "Cl6": -0.69}, "mean_basin_volumes_Å3": {"Tl": 28.7, "Pb": 25.8, "Mn": 9.6, "Cl": 27.4}}, "structure": {"cell": {"a": 5.622, "b": 6.657, "c": 6.931, "alpha": 61.7, "beta": 88.31, "gamma": 89.59}, "sites": [["Tl", "1a", 0, 0, 0], ["Pb", "1a", 0.3909, 0.3452, 0.2909], ["Mn", "1a", 0.2741, 0.6792, 0.6462], ["Cl", "1a", 0.0113, 0.456, 0.021], ["Cl", "1a", 0.0305, 0.5522, 0.4636], ["Cl", "1a", 0.0381, 0.0019, 0.5407], ["Cl", "1a", 0.4927, 0.3568, 0.744], ["Cl", "1a", 0.4968, 0.7865, 0.8561], ["Cl", "1a", 0.508, 0.9278, 0.2866]], "relaxed_in": "r²SCAN+U+rVV10 (U = 1.7 eV on Mn)", "starting_structure": "a calculated one from the Alexandria database"}, "ground_state": {"method": "r²SCAN+U+rVV10", "program": "our DFT code", "energy_above_hull_meV_per_atom": 61, "magnetic_order": "ferromagnetic"}, "notes_on_the_results": {"notes": ["The remaining notes are on the crystal's structure and ground state.", "The crystal's relaxation began in space group C2 with 9 atoms in the primitive cell, and didn't keep that symmetry."]}, "run_times": {"this_property": ["Our DFT code, r²SCAN+U+rVV10 single point with Bader charges (18 atoms, 96 k-points, spin-polarised): 3.6 min on 16 vCPUs (Intel Xeon)."]}}